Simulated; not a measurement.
{"formula": "BaFeSi4O10", "space_group": "P4/ncc", "property": "relaxed structure and ground state", "method": {"name": "AM05", "program": "VASP 6.6.1", "in_general": "The crystal is relaxed with density functional theory in VASP, a plane-wave PAW code, using AM05, a GGA functional, with spin. DFT starts from a learned potential's guess (PET-MAD or PET-OMat) where that lies near the starting structure, and from the starting structure too where the guess goes far. A few collinear magnetic orders are tried wherever a moment survives, and the relaxation keeps the starting symmetry unless such an order lowers it. All this is at 0 K, for perfectly ordered crystals, without zero-point energy, spin–orbit coupling, a Hubbard U or long-range dispersion forces. VASP gives the energies, forces and stresses, and our own optimiser moves the atoms and the cell, with the stress corrected for the finite cutoff."}, "structure": {"origin_choice": 2, "cell": {"a": 7.529, "c": 16.35}, "sites": [["Ba", "4b", 0.75, 0.25, 0], ["Fe", "4c", 0.25, 0.25, 0.0918], ["Si", "16g", 0.0143, 0.0675, 0.3452], ["O", "8f", 0.5314, 0.4686, 0.25], ["O", "16g", 0.0013, 0.218, 0.8635], ["O", "16g", 0.0224, 0.1201, 0.0911]], "relaxed_in": "AM05", "starting_structure": "a measured one from the Crystallography Open Database", "before_relaxation": {"space_group": "P4/ncc", "origin_choice": 2, "cell": {"a": 7.516, "c": 16.077}, "sites": [["Ba", "4b", 0.75, 0.25, 0], ["Fe", "4c", 0.25, 0.25, 0.092], ["Si", "16g", 0.0191, 0.0646, 0.3452], ["O", "8f", 0.5258, 0.4742, 0.25], ["O", "16g", 0.0025, 0.2223, 0.8623], ["O", "16g", 0.0254, 0.1085, 0.09]]}}, "values": {"volume_Å3_per_atom": 14.48, "density_g_per_cm3": 3.34, "band_gap_eV": 0.92, "least_direct_gap_eV": 0.92, "magnetic_order": "antiferromagnetic", "net_spin_moment_μB_per_formula_unit": 0.0, "largest_atomic_spin_moment_μB": 3.31}, "measured": ["Measured at an unlisted temperature: a = 7.516 Å and c = 16.077 Å (Hazen and Burnham, American Mineralogist 59, 1166, 1974; COD 9000418). The relaxed volume is 2.0% larger. In the measured cell, the relaxed fractional coordinates put every atom within 0.10 Å of its measured place."], "notes_on_the_results": {"notes": ["Relaxed BaFeSi₄O₁₀: space group P4/ncc, 64 atoms in the primitive cell, 14.48 Å³ per atom, 3.34 g/cm³", "Neighbours: Ba has 8 O (4 at 2.72 and 4 at 2.94 Å) [4 more O at 3.59 Å]. Fe has 4 O at 1.97 Å [FeO₄ square]. Si has 4 O at 1.60 to 1.65 Å [SiO₄ tetrahedron, angles 105 to 115°]. O1 has 2 Si at 1.62 Å (176° apart). O2 has 2 Si at 1.64 and 1.65 Å (150° apart) and 1 Ba at 2.94 Å. O3 has 1 Si at 1.60 Å, 1 Fe at 1.97 Å (Si–O–Fe 133°) and 1 Ba at 2.72 Å. The shortest Si–Si distance is 3.17 Å, Fe–Si 3.28 Å and Ba–Si 3.50 Å.", "Elemental O couldn't be calculated in AM05, so there is no formation energy.", "Magnetism: undecided, since the lowest states are too close to rank with confidence. One has a net moment of 4.0 μB per formula unit, and the results here are for another, which is antiferromagnetic, with no net moment. Spins are parallel out to 6.11 Å, and opposed in all of the Fe–Fe pairs at 7.42 Å and in none at 7.53 Å. The spins form (001) layers 3.0 to 5.2 Å apart, two up and two down. The moments within atomic spheres, whose radii are about 0.4 of each atom's shortest bond and so grow with it, are Fe ±3.31, O3 ±0.06 μB. With these spins parallel, the net moment is 4.00 μB per formula unit, which counts the spin outside the spheres too. A doubled cell would be over our limit of 80 atoms, so spins that are one cell apart were parallel in every start.", "This is the lowest state found from five collinear starts. On the structure relaxed from parallel spins, rougher runs with fewer k-points give the states these energies in meV per Fe, by the share of Fe–Fe pairs that are opposed: this order (none at 6.11 Å and all at 7.42 Å), −0.1; all at 6.11 Å and all at 7.42 Å, 0.0; parallel, 0; all at 6.11 Å and none at 7.42 Å, 0.0. With the full k-points, and relaxed only where that promised a gain, this state lies 0.1 meV per Fe below parallel spins. Relaxing this order promised next to no gain, so its structure is the one to which the parallel start relaxed. The list leaves out the state without moments, which lies at +1744.", "Band gap (AM05): 0.92 eV, direct, at M."]}, "run_times": {"this_calculation": ["The learned potential PET-OMat, first guess at the structure, which DFT may not use (64 atoms): 10 s on 4 vCPUs (AMD EPYC).", "VASP, AM05 single point, 9 runs (64 atoms): from 8.2 min (18 k-points, spin-polarised, light settings) to 31 min (18 k-points, light settings) on 32 vCPUs, summing to 2.9 h.", "The learned potential PET-OMat, finite-difference Hessian to precondition DFT's relaxation (64 atoms): 21 s on 4 vCPUs (AMD EPYC).", "VASP, AM05 relaxation (64 atoms, 18 k-points, spin-polarised, 4 steps): 44 min on 32 vCPUs (AMD EPYC).", "VASP, AM05 single point with band energies (64 atoms, 32 k-points, bands at 34 k-points, spin-polarised): 1.9 h on 32 vCPUs (AMD EPYC).", "Together these used 178 vCPU-hours."]}}